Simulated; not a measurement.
{"material": "amorphous SiO₂/largely crystalline HfO₂ with an oxide layer of 75% Ta and 25% Mg", "family": "dipole layers between amorphous silica and largely crystalline hafnia", "design": {"dopant": "Mg", "codopant": "Ta", "share": 75}, "added_cations_1e14_per_cm2": {"Mg": 1.81, "Ta": 5.44}, "method": "Learned potentials made this structure. NEP89 quenched the two films, and PET-MAD relaxed them, and then, with every mass set to 25 u, melted the middle of the stack at 5000 K, held it at 3200 K for 4.5 ps, cooled it to 1400 K in 9 ps and then to 100 K, and relaxed it. r²SCAN at 500 eV (PAW, Γ point, dipole correction) then relaxed it for up to 12 steps, towards 0.12 eV/Å. Atoms tagged 0 stayed where the potentials put them, and those tagged 2 moved as one body. The undoped stacks' and crystalline oxides' values were calculated beforehand in the DFT code, with the same PAW files. A threshold shift is the vacuum step of a blank, which is the same stack with a layer of HfO₂, less this stack's.", "check_against_measurements": "This method missed its check: for six elements, differences between mean shifts were 0.32 V off, where 0.25 was allowed and predicting no change gives 0.44. That supports a large change's direction, and not its size. The other quantities are unchecked.", "limits": "There is no silicon channel, gate metal or fixed charge, and the layer was put at the interface by hand. The potentials have no explicit long-range electrostatics. PET-MAD's energies favour large dipoles more than r²SCAN's do, so it probably exaggerates differences between layers. The slab's free faces can set its gap. The melt's height is fixed by an assumed volume for each oxide, which the added thickness mostly repeats.", "note": "This is one small glass. Its step scatters from glass to glass by 0.6 to 1.2 V, depending on the layer, so only the mean of many is a prediction. A state's shares are as the DFT code divides it among the atoms, and another division would give other shares.", "zero_of_the_shifts": "The blank only adds HfO₂ to HfO₂, which should shift nothing, yet its vacuum step lies 0.26 ± 0.05 V from that of the stack with no layer, for an unknown cause. So the zero of these shifts is unsure by about that much, and those from the blank were mostly more negative than the measured ones. This layer's mean shift is negative from the blank and positive from the stack with no layer, so the calculation doesn't show which way it moves a threshold.", "threshold_shift_of_all_cells_V": {"mean": -0.148, "standard_error": 0.067, "cells": 127, "mean_from_the_stack_with_no_layer": 0.116}, "r2SCAN": {"vacuum_step_hafnia_less_silica_eV": -1.602, "slab_gap_eV": 2.787, "highest_filled_state_shares": {"O": 0.94, "Si": 0.05, "Hf": 0.0, "Ta": 0.0, "Mg": 0.01}, "lowest_empty_state_shares": {"O": 0.34, "Si": 0.01, "Hf": 0.06, "Ta": 0.6, "Mg": 0.0}, "threshold_shift_V": 0.431, "largest_force_left_eV_per_angstrom": 0.14, "dopants": {"Mg": {"effective_coordination_number": 4.35, "oxygen_bond_angstrom": 1.993, "share_of_its_oxygens_on_Si": 0.57, "share_of_its_oxygens_on_Hf": 0.43}, "Ta": {"effective_coordination_number": 4.79, "oxygen_bond_angstrom": 1.926, "share_of_its_oxygens_on_Si": 0.04, "share_of_its_oxygens_on_Hf": 0.7}}, "Si_O_Si_bridges": 45, "oxygens_on_one_Si": 6, "O_O_bonds": 0}, "structure_from_the_learned_potentials": {"cell_angstrom": [10.5, 10.5, 29.0], "elements": "O O O O O Si Si O O O O O O O Si O O Si O O O Si Si Si Si O O Si O O O Si O Si O O O O O O O Si O O O Si O Si O O Si Si O O Si O Si O O Si Si O O O Si O Si O O Si O Si Hf Hf Hf Hf Hf O O O O Hf O O Hf O Hf Hf Hf O O O O Hf O Hf O O O O O O O O O O O O O O O Hf Hf O Hf O Hf O O O Hf O Hf O O O O Hf O Hf O Hf Hf Hf O O O O O O O O O Hf Ta Ta O O O O Mg Ta O O Ta O O Ta O O Ta O O O O O Mg O O", "tags": "1110111100111110000111101000101100000110110110000100000100101100011000012121212121222121221112221112222122112112122122121111221111112122122122111111111111111111111111111", "positions_angstrom": [[2.831, 8.592, 12.486], [2.48, 7.487, 10.187], [2.244, 4.685, 9.87], [6.349, 4.383, 5.624], [7.059, 9.039, 9.124], [3.426, 7.418, 11.506], [2.27, 4.833, 11.465], [4.964, 7.766, 11.217], [3.03, 7.819, 5.976], [0.044, 4.913, 8.354], [10.456, 0.367, 9.7], [9.21, 4.483, 12.184], [8.519, 10.327, 11.277], [6.512, 5.761, 12.124], [2.255, 10.009, 11.873], [4.617, 9.996, 6.144], [5.6, 1.878, 5.63], [1.66, 4.864, 8.41], [2.139, 3.711, 7.378], [3.447, 5.856, 11.965], [7.522, 7.968, 11.482], [8.957, 3.054, 11.405], [2.461, 8.809, 9.243], [7.954, 4.515, 5.888], [6.349, 6.949, 11.019], [3.749, 8.804, 8.325], [10.024, 2.492, 7.31], [2.183, 3.877, 5.757], [6.34, 3.127, 9.794], [4.959, 3.397, 7.703], [0.648, 10.09, 12.136], [10.254, 5.382, 13.003], [3.728, 3.622, 5.327], [8.817, 10.15, 6.024], [9.662, 0.844, 5.292], [1.021, 2.878, 5.162], [1.15, 9.013, 8.323], [4.915, 2.726, 12.452], [6.478, 6.596, 9.407], [2.187, 6.271, 7.815], [9.379, 6.637, 13.59], [3.653, 2.202, 11.634], [5.723, 0.973, 8.103], [9.481, 8.452, 9.76], [2.567, 10.032, 10.291], [6.803, 7.678, 8.175], [1.872, 5.429, 5.349], [10.202, 9.527, 8.806], [5.679, 7.827, 7.006], [3.019, 0.844, 12.42], [5.149, 3.364, 6.076], [10.038, 2.383, 5.682], [9.385, 9.998, 7.525], [8.171, 4.303, 7.503], [5.798, 0.552, 6.52], [3.991, 2.03, 10.027], [9.48, 3.697, 8.252], [8.848, 3.365, 5.142], [10.083, 1.945, 11.811], [4.233, 8.568, 6.811], [8.087, 9.015, 10.41], [9.149, 3.27, 9.792], [7.244, 10.468, 6.141], [8.555, 5.945, 5.371], [9.135, 7.288, 6.091], [2.473, 3.319, 11.949], [5.274, 2.36, 8.947], [8.223, 7.359, 7.45], [0.26, 7.228, 6.268], [1.817, 6.752, 6.304], [8.934, 8.699, 5.289], [10.05, 0.437, 11.266], [0.942, 1.225, 23.422], [4.796, 4.693, 19.717], [3.536, 2.975, 22.337], [5.091, 4.389, 16.009], [8.785, 6.475, 22.314], [3.56, 3.087, 20.256], [2.42, 4.724, 22.042], [4.886, 7.967, 15.313], [7.665, 4.726, 22.029], [9.776, 7.777, 15.514], [4.907, 2.979, 23.81], [7.349, 9.969, 23.847], [6.201, 1.223, 23.433], [6.791, 5.066, 19.012], [3.537, 6.477, 22.334], [7.859, 6.175, 17.733], [8.783, 9.975, 22.313], [2.094, 2.973, 23.858], [10.122, 2.585, 16.04], [5.978, 2.953, 20.194], [3.649, 5.701, 15.406], [6.202, 4.725, 23.43], [10.152, 2.975, 23.789], [0.946, 4.722, 23.424], [8.656, 1.539, 18.155], [3.766, 6.423, 20.193], [6.578, 7.804, 17.952], [4.946, 1.231, 21.852], [4.947, 8.225, 21.85], [7.35, 6.475, 23.845], [2.092, 6.475, 23.851], [10.01, 9.688, 15.359], [7.666, 8.224, 22.026], [10.194, 1.228, 21.832], [6.122, 1.242, 18.473], [3.221, 7.776, 17.624], [10.194, 8.229, 21.834], [0.864, 2.9, 19.181], [3.778, 9.942, 20.145], [6.203, 8.222, 23.429], [7.411, 3.059, 18.918], [7.35, 2.976, 23.847], [0.946, 8.226, 23.422], [1.078, 6.546, 19.57], [3.535, 9.978, 22.333], [4.906, 9.978, 23.805], [6.77, 3.258, 16.997], [2.091, 9.976, 23.854], [10.046, 8.14, 19.596], [9.47, 4.687, 18.005], [4.561, 1.371, 19.76], [1.572, 4.126, 16.965], [10.153, 6.476, 23.788], [4.906, 6.477, 23.81], [2.319, 1.59, 15.663], [2.869, 8.168, 19.557], [9.166, 9.954, 20.11], [0.062, 4.849, 19.752], [9.376, 7.708, 17.594], [10.056, 1.262, 19.591], [8.783, 2.976, 22.314], [9.265, 0.724, 16.301], [2.418, 1.227, 22.039], [10.194, 4.723, 21.836], [0.321, 4.601, 14.318], [2.421, 8.229, 22.041], [4.944, 4.73, 21.851], [1.199, 9.173, 19.426], [10.15, 9.981, 23.787], [7.665, 1.224, 22.036], [9.011, 3.004, 20.217], [7.356, 5.907, 14.234], [10.417, 4.37, 16.146], [3.028, 7.433, 15.82], [2.776, 9.304, 15.123], [5.216, 0.394, 13.966], [7.476, 10.162, 16.696], [7.704, 1.568, 15.194], [6.185, 3.86, 11.507], [3.795, 0.382, 15.097], [0.48, 0.74, 17.73], [4.36, 4.386, 17.835], [1.752, 2.149, 17.403], [8.887, 5.688, 15.842], [3.231, 1.499, 18.218], [6.3, 8.631, 16.337], [1.128, 7.045, 15.643], [0.975, 5.639, 12.013], [6.326, 1.399, 16.55], [4.972, 10.29, 16.552], [7.592, 2.611, 12.078], [6.447, 5.917, 16.186], [4.838, 2.256, 15.684], [9.026, 6.366, 20.073], [6.434, 2.066, 13.55], [6.476, 4.196, 14.332], [7.633, 7.934, 15.132]]}, "structure_after_r2SCAN": {"cell_angstrom": [10.5, 10.5, 29.0], "elements": "O O O O O Si Si O O O O O O O Si O O Si O O O Si Si Si Si O O Si O O O Si O Si O O O O O O O Si O O O Si O Si O O Si Si O O Si O Si O O Si Si O O O Si O Si O O Si O Si Hf Hf Hf Hf Hf O O O O Hf O O Hf O Hf Hf Hf O O O O Hf O Hf O O O O O O O O O O O O O O O Hf Hf O Hf O Hf O O O Hf O Hf O O O O Hf O Hf O Hf Hf Hf O O O O O O O O O Hf Ta Ta O O O O Mg Ta O O Ta O O Ta O O Ta O O O O O Mg O O", "tags": "1110111100111110000111101000101100000110110110000100000100101100011000012121212121222121221112221112222122112112122122121111221111112122122122111111111111111111111111111", "positions_angstrom": [[2.677, 8.346, 12.438], [2.457, 7.354, 10.107], [2.474, 4.537, 9.737], [6.349, 4.383, 5.624], [7.05, 9.025, 9.133], [3.33, 7.207, 11.461], [2.282, 4.538, 11.314], [4.884, 7.501, 11.234], [3.03, 7.819, 5.976], [0.044, 4.913, 8.354], [10.423, 0.348, 9.728], [9.017, 4.228, 12.425], [8.492, 10.225, 11.331], [6.576, 5.593, 11.997], [2.154, 9.789, 11.883], [4.617, 9.996, 6.144], [5.6, 1.878, 5.63], [1.66, 4.864, 8.41], [2.139, 3.711, 7.378], [3.209, 5.685, 12.022], [7.463, 7.869, 11.442], [8.918, 2.903, 11.364], [2.45, 8.719, 9.22], [7.954, 4.515, 5.888], [6.325, 6.812, 10.961], [3.749, 8.804, 8.325], [10.024, 2.492, 7.31], [2.183, 3.877, 5.757], [6.09, 3.212, 9.906], [4.959, 3.397, 7.703], [0.571, 9.967, 12.155], [10.382, 5.057, 12.823], [3.728, 3.622, 5.327], [8.817, 10.15, 6.024], [9.662, 0.844, 5.292], [1.021, 2.878, 5.162], [1.15, 9.013, 8.323], [4.94, 2.24, 12.429], [6.459, 6.561, 9.345], [2.187, 6.271, 7.815], [9.725, 6.434, 13.329], [3.664, 1.887, 11.568], [5.723, 0.973, 8.103], [9.483, 8.435, 9.759], [2.503, 9.892, 10.325], [6.803, 7.678, 8.175], [1.872, 5.429, 5.349], [10.202, 9.527, 8.806], [5.679, 7.827, 7.006], [3.002, 0.561, 12.477], [5.149, 3.364, 6.076], [10.038, 2.383, 5.682], [9.385, 9.998, 7.525], [8.171, 4.303, 7.503], [5.798, 0.552, 6.52], [3.952, 1.764, 9.963], [9.48, 3.697, 8.252], [8.848, 3.365, 5.142], [10.102, 1.872, 11.813], [4.233, 8.568, 6.811], [8.07, 8.935, 10.417], [9.158, 3.283, 9.804], [7.244, 10.468, 6.141], [8.555, 5.945, 5.371], [9.135, 7.288, 6.091], [2.547, 3.058, 11.848], [5.213, 2.34, 8.95], [8.223, 7.359, 7.45], [0.26, 7.228, 6.268], [1.817, 6.752, 6.304], [8.934, 8.699, 5.289], [10.015, 0.354, 11.289], [1.226, 0.534, 22.999], [5.034, 4.004, 19.288], [3.82, 2.284, 21.914], [5.325, 3.8, 15.606], [9.068, 5.784, 21.891], [3.853, 2.366, 19.844], [2.704, 4.033, 21.619], [5.187, 7.372, 14.899], [7.949, 4.035, 21.606], [10.083, 7.292, 15.225], [5.191, 2.288, 23.388], [7.633, 9.278, 23.424], [6.485, 0.532, 23.01], [6.987, 4.455, 18.602], [3.821, 5.786, 21.912], [8.082, 5.609, 17.379], [9.066, 9.284, 21.89], [2.377, 2.282, 23.436], [10.238, 2.092, 15.374], [6.276, 2.311, 19.772], [3.876, 5.128, 15.122], [6.486, 4.034, 23.008], [10.435, 2.284, 23.366], [1.23, 4.031, 23.001], [8.964, 0.979, 17.676], [4.023, 5.725, 19.776], [6.841, 7.262, 17.579], [5.23, 0.54, 21.429], [5.231, 7.534, 21.428], [7.634, 5.784, 23.422], [2.376, 5.784, 23.428], [10.356, 9.176, 14.995], [7.95, 7.533, 21.604], [10.477, 0.537, 21.41], [6.461, 0.609, 18.067], [3.64, 7.182, 17.287], [10.478, 7.538, 21.411], [1.174, 2.248, 18.879], [4.07, 9.264, 19.746], [6.487, 7.531, 23.006], [7.704, 2.478, 18.49], [7.634, 2.285, 23.424], [1.229, 7.535, 22.999], [1.339, 5.87, 19.18], [3.819, 9.287, 21.911], [5.19, 9.287, 23.383], [7.044, 2.67, 16.555], [2.375, 9.284, 23.432], [10.338, 7.486, 19.207], [9.627, 4.001, 17.619], [4.903, 0.687, 19.35], [1.704, 3.556, 16.702], [10.436, 5.785, 23.366], [5.19, 5.786, 23.388], [2.619, 1.194, 15.319], [3.158, 7.514, 19.189], [9.465, 9.311, 19.676], [0.318, 4.187, 19.33], [9.638, 7.093, 17.267], [10.334, 0.62, 19.144], [9.067, 2.285, 21.891], [9.559, 0.222, 15.827], [2.702, 0.536, 21.616], [10.478, 4.032, 21.413], [0.68, 4.292, 14.001], [2.705, 7.538, 21.618], [5.228, 4.039, 21.428], [1.488, 8.506, 18.949], [10.434, 9.29, 23.365], [7.949, 0.533, 21.613], [9.277, 2.318, 19.802], [7.589, 5.438, 13.913], [10.62, 3.806, 15.762], [3.349, 6.905, 15.495], [3.099, 8.848, 14.931], [5.364, -0.331, 13.393], [7.816, 9.594, 16.295], [7.906, 0.916, 14.689], [6.125, 3.633, 11.744], [4.031, -0.077, 14.595], [0.792, 0.25, 17.261], [4.539, 3.557, 17.431], [2.143, 1.599, 17.096], [9.146, 5.147, 15.47], [3.569, 0.748, 17.825], [6.552, 8.114, 15.975], [1.447, 6.623, 15.362], [0.77, 5.068, 11.512], [6.639, 0.808, 16.147], [5.308, 9.764, 16.04], [7.562, 2.267, 11.809], [6.692, 5.293, 15.874], [5.181, 1.64, 15.176], [9.285, 5.697, 19.661], [6.562, 1.259, 13.104], [6.525, 3.811, 13.87], [7.899, 7.38, 14.838]]}, "run_times": ["melt and quench of 2 cells with the learned potential PET-MAD, 64 runs (169 atoms): 2,224 to 4,476 s each on 4 vCPUs (AMD EPYC, Intel Xeon).", "r²SCAN relaxation, 128 runs (169 atoms): 119 to 1,225 s each on 16 vCPUs (AMD EPYC, Intel Xeon).", "HSE06 single point, 4 runs (169 atoms): 440 to 830 s each on 16 vCPUs (AMD EPYC, Intel Xeon)."]}